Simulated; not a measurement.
{"series": "Cl between two crystals of Ru(0001)", "what_changes": "its amount", "about": "These values are gathered from the members' own records, and the series may have further members that aren't given here. A pair of members is compared in the methods that have both. The methods disagree on it if two put it in opposite orders, each by more than any stated margin, and it's otherwise too close to tell if one is within that margin. Signs are counted likewise. A percentage is null where the mean size is within the margin. Agreement between methods doesn't show that they're right.", "quantities": [{"quantity": "the specific resistance at 300 K, in fΩ m²", "methods_and_checks": ["Landauer transmission at zero bias between perfect leads, by plane-wave DFT, with every method on one structure. The value is 1/G − (1/G₁ + 1/G₂)/2, where G₁ and G₂ are the ballistic conductances of the two leads alone. A join with foreign atoms is in the lowest form that was found with the conductors' faces free to rearrange, and not as a process would leave it. Leads of one conductor are aligned or twinned, so their clean join has no ordinary grain boundary and little or no resistance, whereas two conductors' has its own. Its values can differ twofold between nearly tied forms, or between repeats. This method missed its lab check. On sharp joins of 27 pairs of elemental metals, the main method differed from the resistances measured in cold, mostly sputtered multilayers by a factor of 1.8 on average, with 16 too high, and several off by over threefold. A magnet counted by a quarter of the sum of its two spins' resistances. Without the 4 pairs that mix most in those samples the mean factor was 1.6. Where two pairs' measurements differ by over 75%, it ordered them rightly 83% of the time. Through a layer of h-BN it was many orders of magnitude under the one measurement, whose transferred sheet may not have been in clean contact. We found no usable measurement for a conducting liner, a residue or a compound's join."], "members": [{"member": "about 3 Cl atoms per nm²", "note": "It has 3.5 per nm². From the bottom up, the repeat's layers of atoms around the Cl are 9 Ru / 8 Ru + 1 Cl / 8 Ru + 1 Cl / 9 Ru, with 2.2, 2.1 and 2.2 Å between their mean heights. The plane there that the fewest bonds between the leads' atoms cross has 80% as many as in the lower crystal, counting a bond as fading from 2.72 to 3.04 Å. Other forms, in r²SCAN: 0.397 (0.02 J/m² higher) and 0.395 (0.02 J/m² higher).", "r²SCAN": 0.396, "PBEsol": 0.4, "LAK": 0.396}, {"member": "about 7.5 Cl atoms per nm²", "note": "It has 7.0 per nm². From the bottom up, the repeat's layers of atoms around the Cl are 9 Ru / 9 Ru / 4 Cl + 3 Ru / 9 Ru / 9 Ru, with 2.1, 2.2, 2.2 and 2.1 Å between their mean heights. The plane there that the fewest bonds between the leads' atoms cross has 30% as many as in the lower crystal, counting a bond as fading from 2.72 to 3.04 Å. Other forms, in r²SCAN: 1.31 (0.07 J/m² higher) and 1.31 (0.07 J/m² higher).", "r²SCAN": 0.953, "PBEsol": 0.895, "LAK": 1.02}, {"member": "about 12 Cl atoms per nm²", "note": "It has 12.3 per nm². From the bottom up, the repeat's layers of atoms around the Cl are 9 Ru / 9 Ru / 4 Cl / 3 Cl / 9 Ru / 9 Ru, with 2.0, 2.0, 2.8, 1.9 and 2.0 Å between their mean heights. One plane there is crossed by no bond of under 3.04 Å between the leads' atoms. In r²SCAN, PBEsol and LAK: under 1% of the channels pass, so this is tunnelling, for which the method gives only trends and orders of magnitude. Other forms, in r²SCAN: 224 (0.01 J/m² higher) and 310 (0.02 J/m² higher).", "r²SCAN": 254.0, "PBEsol": 198.0, "LAK": 262.0}], "agreement": {"margin": 0.02, "all methods": {"on_each_member's_sign": {"agree": 3, "disagree": 0}, "on_each_pair's_order": {"agree": 3, "disagree": 0}}, "PBEsol against r²SCAN": {"on_each_member's_sign": {"agree": 3, "disagree": 0}, "on_each_pair's_order": {"agree": 3, "disagree": 0}, "mean_difference": -18.7, "mean_absolute_difference_as_percent_of_the_mean_size": 22.0, "mean_absolute_difference_in_changes_between_members_as_percent_of_their_mean_size": 22.1}, "LAK against r²SCAN": {"on_each_member's_sign": {"agree": 3, "disagree": 0}, "on_each_pair's_order": {"agree": 3, "disagree": 0}, "mean_difference": 2.69, "mean_absolute_difference_as_percent_of_the_mean_size": 3.2, "mean_absolute_difference_in_changes_between_members_as_percent_of_their_mean_size": 3.2}}}, {"quantity": "the least work of separation that was found, with the foreign atoms free to take either face, in J/m²", "methods_and_checks": ["Plane-wave DFT, at 0 K, with the other methods as single points. A join with foreign atoms is in the lowest form that was found with the conductors' faces free to rearrange, and not as a process would leave it. Leads of one conductor are aligned or twinned, so their clean join has no ordinary grain boundary and little or no resistance, whereas two conductors' has its own. Its values can differ twofold between nearly tied forms, or between repeats. The work of separation is the least that was found for a cut at the join, with the foreign atoms free to take any place on either face, so a fast crack may need more. The leads' atoms only relax after each such move, though that can rebuild a face. None comes from or goes to the bulk on parting, so the faces keep any vacancies of the join. Works of adhesion missed our lab check, on 12 similar pairs, nearly all with Cu. Clean cells at 0 K differed from the measurements, most of which were made hot, by 99% of their size on average (10 too high)."], "members": [{"member": "about 3 Cl atoms per nm²", "note": "It has 3.5 per nm². From the bottom up, the repeat's layers of atoms around the Cl are 9 Ru / 8 Ru + 1 Cl / 8 Ru + 1 Cl / 9 Ru, with 2.2, 2.1 and 2.2 Å between their mean heights. The plane there that the fewest bonds between the leads' atoms cross has 80% as many as in the lower crystal, counting a bond as fading from 2.72 to 3.04 Å. On parting, 1 Ru of the leads moved by over 1 Å (up to 2.9), and the work includes whatever that rebuilding gains.", "r²SCAN": 3.23, "PBEsol": 3.78, "RPBE": 2.46}, {"member": "about 7.5 Cl atoms per nm²", "note": "It has 7.0 per nm². From the bottom up, the repeat's layers of atoms around the Cl are 9 Ru / 9 Ru / 4 Cl + 3 Ru / 9 Ru / 9 Ru, with 2.1, 2.2, 2.2 and 2.1 Å between their mean heights. The plane there that the fewest bonds between the leads' atoms cross has 30% as many as in the lower crystal, counting a bond as fading from 2.72 to 3.04 Å.", "r²SCAN": 1.44, "PBEsol": 1.75, "RPBE": 0.69}, {"member": "about 12 Cl atoms per nm²", "note": "It has 12.3 per nm². From the bottom up, the repeat's layers of atoms around the Cl are 9 Ru / 9 Ru / 4 Cl / 3 Cl / 9 Ru / 9 Ru, with 2.0, 2.0, 2.8, 1.9 and 2.0 Å between their mean heights. One plane there is crossed by no bond of under 3.04 Å between the leads' atoms. A small or negative work, as in r²SCAN, PBEsol and RPBE, is unsure, since these methods have no long-range dispersion and only r²SCAN relaxed the gap. A negative one can mean that the rearranged halves lie lower, or that the faces repel at that gap in that method.", "r²SCAN": 0.04, "PBEsol": 0.02, "RPBE": -0.04}], "agreement": {"margin": 0.05, "all methods": {"on_each_member's_sign": {"agree": 2, "disagree": 0, "too_close_to_tell": 1}, "on_each_pair's_order": {"agree": 3, "disagree": 0}}, "PBEsol against r²SCAN": {"on_each_member's_sign": {"agree": 2, "disagree": 0, "too_close_to_tell": 1}, "on_each_pair's_order": {"agree": 3, "disagree": 0}, "mean_difference": 0.28, "mean_absolute_difference_as_percent_of_the_mean_size": 18.7, "mean_absolute_difference_in_changes_between_members_as_percent_of_their_mean_size": 17.9}, "RPBE against r²SCAN": {"on_each_member's_sign": {"agree": 2, "disagree": 0, "too_close_to_tell": 1}, "on_each_pair's_order": {"agree": 3, "disagree": 0}, "mean_difference": -0.533, "mean_absolute_difference_as_percent_of_the_mean_size": 34.0, "mean_absolute_difference_in_changes_between_members_as_percent_of_their_mean_size": 21.6}}}]}